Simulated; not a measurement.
{"property": "hyperfine couplings of a paramagnetic defect, as ESR and ENDOR would see them", "host": "orthorhombic Si₂N₂O", "formula": "Si2N2O", "defect": "Cr on a site of Si", "symbol": "Cr_Si", "charge": -2, "spin_S": "2", "method": "Every coupling is calculated by DFT, and not measured, in the plane-wave PAW program VASP 6.6.1 (a patched build), with the tensors as in Szász, Hornos, Marsman and Gali (Phys. Rev. B 88, 075202). Each is under its method's name: the screened hybrid HSE06; DD-PBE0, an unscreened hybrid with a share of 1/ε∞ = 0.311 of exact exchange (with ε∞ from r²SCAN in our DFT code); the meta-GGA r²SCAN; or the GGA PBEsol. With less exact exchange a trapped carrier tends to spread further. The cell has 160 sites, on r²SCAN's lattice from our DFT code, with the Γ point alone, a cutoff of 400 eV and the PAW files Cr_pv, N, O and Si_GW. The starting structure and the spin came from an earlier search over sites, shapes and spins, in r²SCAN and HSE06 in our DFT code. HSE06 relaxed it at that spin, aiming at forces under 0.05 eV/Å. Each method was then made self-consistent at that one structure and spin, from HSE06's orbitals. The contact term includes VASP's perturbative term for the core's polarisation at Cr, N and O, which VASP finds with a GGA's potential in every method. It leaves out the frozen core's polarisation at Si. No zero-field splitting is given, since this method can't give one for spins on heavier atoms or on separate anions. The calculation is scalar-relativistic, with no spin–orbit coupling, and so has no g shift and no orbital term. It has no vibrations either. Nuclear spins, moments and abundances are from EasySpin's table, after Stone (IAEA INDC(NDS)-0658 and 0650).", "lab_check": "For transition-metal guests' own nuclei, the method missed its check against 28 measured couplings: HSE06's median error in a coupling's size was 39%, with 8 within 30%. DD-PBE0's was 39%, r²SCAN's 51% and PBEsol's 48%. Even the 16 d³ and d⁵ ions of V to Fe, which have little orbital moment, were all too small in size in HSE06, by 30 to 57%. The 5 d⁷ and d⁸ ions of Co, Ni and Cu, whose orbital term is left out, were all too large, by 15 to 216%. For nuclei other than transition-metal guests' own, the method passed its check against 73 measured couplings of 45 centres: HSE06's median error in a coupling's size was 7%, with 65 within 30%. DD-PBE0's was 7%, r²SCAN's 10% and PBEsol's 19%. HSE06's median error in 16 measured quadrupole couplings' sizes was 8%, and 58 of 71 centres had the point group of their source's model. Signs weren't checked, and many of the measured values were read from abstracts or from others' tables. Another 8 measured centres have no finished calculation.", "known_error": "In tests in HSE06 on a few centres, the largest coupling of the atom with the most spin changed by up to 7% in a cell twice as large (5 centres, in SiC, AlN, Si₃N₄ and HfO₂), by up to 3% with a higher cutoff and finer grids (9 centres), and by under 1% when relaxed further (10). In the first two of those tests, weaker couplings changed by up to 11% and 6%. All of those were at the Γ point. For five more centres in smaller cells of InGaZnO₄, In₂O₃ and ZnO, three of them at a mean-value point, the higher cutoff and finer grids changed none by over 4%. In narrower gaps the spin reaches further, and the errors are larger: for Se⁺ in Si, in PBEsol, 512 sites on a mesh changed the nearest Si's coupling by about 20%, and a weaker one by over a factor of two. Each PAW file was tested on a few small radicals or free ions, against all-electron X2C in PySCF in the same functional, with the coupling's operator by our own code. Each isotope below has VASP's error in a for the worst test with s-like spin, and for the worst with pure p or d spin, whose a comes from polarisation alone, where there was such a test. Those errors are percentages of the all-electron HSE06 value, and a positive one lies on the side away from zero. With p or d spin, much of r²SCAN's and PBEsol's difference from HSE06 in a is this error in the core's treatment, so b and the atoms' spins compare the functionals more fairly. The field gradients weren't tested in that way. Quadrupole couplings of B, Zn, Ga, Ge and In may be somewhat off. Searching 47 defects again, with three times the random moves, found a state that was over 0.1 eV lower at 5 of their 154 stable charges (3%), all in oxides.", "definitions": "Couplings are for H = S·A·I, with the state's whole spin S, and include the sign of the isotope's magnetic moment. The isotropic part a is the contact term. The axial part b is half of the dipolar principal value of largest size, so an axial tensor has a + 2b along its axis and a − b across it. At g = 2, 28.0 MHz splits a line by 1 mT. Vzz is the electric field gradient's principal value of largest size, and η is |Vxx − Vyy|/|Vzz|. In the methods other than HSE06, b and Vzz are from the principal values whose axes lie nearest to HSE06's. An atom's spin is the net spin, in electrons, of all the space that is nearer to it than to any other atom, so a vacancy's is shared among its neighbours. The parts by angular momentum are those within its PAW sphere, which misses much of a diffuse orbital and can take in some of a neighbour's. Places are in Å from the defect's middle. They and the axes are in the Cartesian frame of the primitive cell below. A small v is a vacancy.", "notes": ["Spin lies in the d shell of Cr. Except in high-spin d⁵ and octahedral d³, the missing orbital term can change its couplings by up to a factor of three, or even their sign."], "structure_in_HSE06": {"in_words": "One Cr lies 0.30 Å from a 4-fold site of Si, with 1 O at 1.90 Å and 3 N at 1.97 to 2.10 Å.", "atoms_as_element_x_y_z_spin": ["Cr 0.00 0.00 0.00 3.62", "O 1.63 0.54 0.82 0.07", "N -0.72 -0.25 -1.81 0.04", "N -0.54 -1.76 0.85 0.04", "N -1.41 1.28 0.87 0.06"]}, "spin_on_all_atoms_by_element": {"HSE06": {"Cr": 3.62, "N": 0.18, "O": 0.1, "Si": 0.1}, "DD-PBE0": {"Cr": 3.63, "N": 0.18, "O": 0.1, "Si": 0.09}, "r²SCAN": {"Cr": 3.56, "N": 0.2, "O": 0.12, "Si": 0.12}, "PBEsol": {"Cr": 3.48, "N": 0.24, "O": 0.13, "Si": 0.15}}, "isotopes": {"⁵³Cr": {"I": "3/2", "γ/2π_MHz/T": -2.411, "Q_barn": -0.15, "natural_abundance_percent": 9.501, "tests_on_radicals": {"with pure d spin": {"all_electron_a_in_HSE06_MHz": 62.9, "VASP's_error_percent": {"HSE06": 1, "r²SCAN": 27, "PBEsol": 7}}}}, "²⁹Si": {"I": "1/2", "γ/2π_MHz/T": -8.465, "natural_abundance_percent": 4.6832, "tests_on_radicals": {"with s-like spin": {"all_electron_a_in_HSE06_MHz": -416, "VASP's_error_percent": {"HSE06": 1, "r²SCAN": -5, "PBEsol": 2}}, "with pure p spin": {"all_electron_a_in_HSE06_MHz": -145, "VASP's_error_percent": {"HSE06": 3, "r²SCAN": -15, "PBEsol": 8}}, "VASP's_error_in_b_in_HSE06_percent": -1}}, "¹⁷O": {"I": "5/2", "γ/2π_MHz/T": -5.774, "Q_barn": -0.0256, "natural_abundance_percent": 0.038, "tests_on_radicals": {"with s-like spin": {"all_electron_a_in_HSE06_MHz": -275, "VASP's_error_percent": {"HSE06": 3, "r²SCAN": 15, "PBEsol": 6}}, "with pure p spin": {"all_electron_a_in_HSE06_MHz": -58.8, "VASP's_error_percent": {"HSE06": 5, "r²SCAN": 69, "PBEsol": 19}}, "VASP's_error_in_b_in_HSE06_percent": 2}}, "¹⁴N": {"I": "1", "γ/2π_MHz/T": 3.078, "Q_barn": 0.02044, "natural_abundance_percent": 99.632, "tests_on_radicals": {"with s-like spin": {"all_electron_a_in_HSE06_MHz": 127, "VASP's_error_percent": {"HSE06": 2, "r²SCAN": 13, "PBEsol": 5}}, "with pure p spin": {"all_electron_a_in_HSE06_MHz": 26.2, "VASP's_error_percent": {"HSE06": 6, "r²SCAN": 67, "PBEsol": 22}}, "VASP's_error_in_b_in_HSE06_percent": 3}}}, "about_the_shells": "No symmetry was imposed on the runs. The approximate point group has those of the crystal's operations that keep the nearby atoms within 0.07 Å (0.2 Å in a flexible network, if its bonds match), and the main spins and their couplings within 15%, in HSE06 or on a mesh if one was run. Spins and tensors are averaged over it, since the supercell and its k-point often have less symmetry than the defect. Where they split like nuclei by more than that, the group found is too low. A shell is the nuclei of one element that lie about as far from the defect's middle and whose principal values match within about 5% of the largest, by symmetry or by chance. Its values are their mean, and its place, neighbours and axis are those of one of them. Only the defect's own atoms, those with the most spin and the most strongly coupled are given, and none that lies nearly as close to the defect's image in the next cell. The values are for one frozen structure, whose spin can be gathered on fewer atoms than ESR finds. A real centre that hops or tunnels between like distortions shows their average, and one on another of the host's sites may differ.", "approximate_point_group": "C1", "shells": [{"nucleus": "⁵³Cr", "count": 1, "role": "the defect's own and the one with the most spin in HSE06", "place_Å": "0.00 0.00 0.00", "neighbours": "1 O at 1.90 Å and 3 N at 1.97 to 2.10 Å", "spin_on_each_atom": {"HSE06": 3.615, "DD-PBE0": 3.633, "r²SCAN": 3.561, "PBEsol": 3.475}, "spin_in_its_sphere_in_HSE06": {"s": 0.035, "p": 0.052, "d": 3.452}, "isotropic_a_MHz": {"HSE06": 24.5, "DD-PBE0": 25.8, "r²SCAN": 18.4, "PBEsol": 19.6}, "core's_part_of_a_in_HSE06_MHz": 49.5, "axial_b_MHz": {"HSE06": -4.93, "DD-PBE0": -4.98, "r²SCAN": -4.85, "PBEsol": -4.59}, "principal_values_in_HSE06_MHz": [34.1, 24.7, 14.6], "quadrupole_coupling_eQVzz/h_MHz": {"HSE06": 16.3, "DD-PBE0": 16.6, "r²SCAN": 16.6, "PBEsol": 14.8}, "η_in_HSE06": 0.93}, {"nucleus": "²⁹Si", "count": 1, "place_Å": "-1.59 1.02 -2.38", "from_the_nearest_atom_with_the_most_spin_Å": 3.04, "neighbours": "1 O at 1.63 Å and 3 N at 1.64 to 1.74 Å", "spin_on_each_atom": {"HSE06": 0.013, "DD-PBE0": 0.012, "r²SCAN": 0.015, "PBEsol": 0.017}, "spin_in_its_sphere_in_HSE06": {"s": 0.004, "p": 0.005, "d": 0.002}, "isotropic_a_MHz": {"HSE06": -8.28, "DD-PBE0": -7.85, "r²SCAN": -9.86, "PBEsol": -11.0}, "axial_b_MHz": {"HSE06": -0.61, "DD-PBE0": -0.61, "r²SCAN": -0.59, "PBEsol": -0.59}, "principal_values_in_HSE06_MHz": [-9.51, -7.95, -7.39], "axis_of_b_in_HSE06": "0.61 -0.51 0.60"}, {"nucleus": "²⁹Si", "count": 1, "place_Å": "-1.52 -2.83 0.08", "from_the_nearest_atom_with_the_most_spin_Å": 3.22, "neighbours": "1 O at 1.65 Å and 3 N at 1.65 to 1.76 Å", "spin_on_each_atom": {"HSE06": 0.01, "DD-PBE0": 0.009, "r²SCAN": 0.011, "PBEsol": 0.013}, "spin_in_its_sphere_in_HSE06": {"s": 0.003, "p": 0.004, "d": 0.002}, "isotropic_a_MHz": {"HSE06": -6.2, "DD-PBE0": -5.84, "r²SCAN": -7.37, "PBEsol": -8.62}, "axial_b_MHz": {"HSE06": -0.54, "DD-PBE0": -0.54, "r²SCAN": -0.53, "PBEsol": -0.51}, "principal_values_in_HSE06_MHz": [-7.28, -5.79, -5.55], "axis_of_b_in_HSE06": "0.59 0.80 0.11"}, {"nucleus": "²⁹Si", "count": 1, "place_Å": "-0.26 -1.73 2.47", "from_the_nearest_atom_with_the_most_spin_Å": 3.03, "neighbours": "1 O at 1.65 Å and 3 N at 1.65 to 1.76 Å", "spin_on_each_atom": {"HSE06": 0.013, "DD-PBE0": 0.012, "r²SCAN": 0.015, "PBEsol": 0.019}, "spin_in_its_sphere_in_HSE06": {"s": 0.002, "p": 0.004, "d": 0.003}, "isotropic_a_MHz": {"HSE06": -5.37, "DD-PBE0": -5.14, "r²SCAN": -6.24, "PBEsol": -6.81}, "axial_b_MHz": {"HSE06": -0.48, "DD-PBE0": -0.49, "r²SCAN": -0.45, "PBEsol": -0.43}, "principal_values_in_HSE06_MHz": [-6.33, -5.02, -4.77], "axis_of_b_in_HSE06": "0.07 -0.50 0.87"}, {"nucleus": "²⁹Si", "count": 1, "place_Å": "-0.31 -1.73 -2.39", "from_the_nearest_atom_with_the_most_spin_Å": 2.97, "neighbours": "1 O at 1.64 Å and 3 N at 1.65 to 1.74 Å", "spin_on_each_atom": {"HSE06": 0.014, "DD-PBE0": 0.013, "r²SCAN": 0.017, "PBEsol": 0.02}, "spin_in_its_sphere_in_HSE06": {"s": 0.002, "p": 0.004, "d": 0.003}, "isotropic_a_MHz": {"HSE06": -5.03, "DD-PBE0": -4.84, "r²SCAN": -5.81, "PBEsol": -6.32}, "axial_b_MHz": {"HSE06": -0.5, "DD-PBE0": -0.51, "r²SCAN": -0.47, "PBEsol": -0.45}, "principal_values_in_HSE06_MHz": [-6.02, -4.86, -4.21], "axis_of_b_in_HSE06": "0.07 0.73 0.68"}, {"nucleus": "²⁹Si", "count": 1, "place_Å": "2.98 0.00 0.19", "from_the_nearest_atom_with_the_most_spin_Å": 2.98, "neighbours": "1 O at 1.58 Å and 3 N at 1.74 to 1.75 Å", "spin_on_each_atom": {"HSE06": 0.013, "DD-PBE0": 0.012, "r²SCAN": 0.017, "PBEsol": 0.022}, "spin_in_its_sphere_in_HSE06": {"s": 0.002, "p": 0.003, "d": 0.003}, "isotropic_a_MHz": {"HSE06": -4.17, "DD-PBE0": -3.93, "r²SCAN": -4.87, "PBEsol": -5.84}, "axial_b_MHz": {"HSE06": -0.53, "DD-PBE0": -0.54, "r²SCAN": -0.49, "PBEsol": -0.48}, "principal_values_in_HSE06_MHz": [-5.23, -3.92, -3.36], "axis_of_b_in_HSE06": "1.00 -0.05 0.08"}, {"nucleus": "¹⁷O", "count": 1, "place_Å": "1.63 0.54 0.82", "from_the_nearest_atom_with_the_most_spin_Å": 1.9, "neighbours": "1 Si at 1.58 Å and 1 Cr at 1.90 Å", "spin_on_each_atom": {"HSE06": 0.073, "DD-PBE0": 0.072, "r²SCAN": 0.079, "PBEsol": 0.087}, "spin_in_its_sphere_in_HSE06": {"s": -0.001, "p": 0.017}, "isotropic_a_MHz": {"HSE06": 1.5, "DD-PBE0": 1.39, "r²SCAN": -0.29, "PBEsol": 2.1}, "core's_part_of_a_in_HSE06_MHz": 0.98, "axial_b_MHz": {"HSE06": 1.42, "DD-PBE0": 1.36, "r²SCAN": 1.63, "PBEsol": 1.7}, "principal_values_in_HSE06_MHz": [4.34, 0.57, -0.41], "axis_of_b_in_HSE06": "0.83 0.38 -0.41", "quadrupole_coupling_eQVzz/h_MHz": {"HSE06": -2.5, "DD-PBE0": -2.56, "r²SCAN": -2.3, "PBEsol": -2.1}, "η_in_HSE06": 0.43}, {"nucleus": "¹⁴N", "count": 1, "place_Å": "-0.54 -1.76 0.85", "from_the_nearest_atom_with_the_most_spin_Å": 2.02, "neighbours": "2 Si at 1.65 Å and 1 Cr at 2.02 Å", "spin_on_each_atom": {"HSE06": 0.044, "DD-PBE0": 0.043, "r²SCAN": 0.045, "PBEsol": 0.054}, "spin_in_its_sphere_in_HSE06": {"s": -0.004, "p": -0.007}, "isotropic_a_MHz": {"HSE06": -3.01, "DD-PBE0": -2.89, "r²SCAN": -2.52, "PBEsol": -3.44}, "core's_part_of_a_in_HSE06_MHz": 0.03, "axial_b_MHz": {"HSE06": 0.24, "DD-PBE0": 0.24, "r²SCAN": 0.24, "PBEsol": 0.25}, "principal_values_in_HSE06_MHz": [-3.32, -3.18, -2.54], "axis_of_b_in_HSE06": "-0.34 0.94 -0.05", "quadrupole_coupling_eQVzz/h_MHz": {"HSE06": -1.39, "DD-PBE0": -1.39, "r²SCAN": -1.32, "PBEsol": -1.34}, "η_in_HSE06": 0.77}], "agreement_between_methods": {"about": "Each is against HSE06. The overlap is 1 − Σ|s − s′|/Σ(|s| + |s′|) over all atoms, and is 1 where their spins are the same. The counts and the mean are over the shells above that have a principal value of 5 MHz or more in HSE06, and the mean is of the changes' sizes, in the principal value whose axis lies nearest to that of HSE06's largest.", "DD-PBE0": {"overlap_of_the_atoms'_spins": 1.0, "shells_with_the_same_sign_of_a": "6 of 6", "same_strongest_shell": true, "mean_change_in_the_largest_principal_value_percent": 4}, "r²SCAN": {"overlap_of_the_atoms'_spins": 0.99, "shells_with_the_same_sign_of_a": "6 of 6", "same_strongest_shell": true, "mean_change_in_the_largest_principal_value_percent": 15}, "PBEsol": {"overlap_of_the_atoms'_spins": 0.96, "shells_with_the_same_sign_of_a": "6 of 6", "same_strongest_shell": true, "mean_change_in_the_largest_principal_value_percent": 25}}, "host_crystal": {"space_group": "Cmc2_1", "primitive_cell_Å": ["0.0000 0.0000 4.8559", "4.4423 2.7505 0.0000", "-4.4423 2.7505 0.0000"], "supercell_matrix": [[-2, 2, 1], [-2, -2, -1], [0, -2, 1]], "nearest_image_Å": 13.5}, "run_times": ["a rough start in PBEsol or PBEsol+U, an HSE06 relaxation, and the couplings in HSE06 and then in the three other methods, in VASP (160 atoms): 4,638 s on 16 vCPUs (Intel Xeon)."]}